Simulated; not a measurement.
{"material": "amorphous SiO₂/largely crystalline HfO₂ with an oxide layer of Sm", "family": "dipole layers between amorphous silica and largely crystalline hafnia", "design": {"dopant": "Sm", "codopant": null, "share": 50}, "added_cations_1e14_per_cm2": {"Sm": 7.26}, "method": "Learned potentials made this structure. NEP89 quenched the two films, and PET-MAD relaxed them, and then, with every mass set to 25 u, melted the middle of the stack at 5000 K, held it at 3200 K for 4.5 ps, cooled it to 1400 K in 9 ps and then to 100 K, and relaxed it. r²SCAN in our DFT code at 500 eV (PAW, Γ point, dipole correction) then relaxed it for up to 12 steps, towards 0.12 eV/Å. Atoms tagged 0 stayed where the potentials put them, and those tagged 2 moved as one body. The undoped stacks' and crystalline oxides' values were calculated beforehand in our DFT code, with the same PAW files. A threshold shift is the vacuum step of a blank, which is the same stack with a layer of HfO₂, less this stack's. The learned potential is poor for open 4f shells, so it melted Y in place of Sm, and only the DFT relaxation tells the two apart. There Sm is trivalent, with its 4f electrons held in the core, so their levels are left out of the gap.", "check_against_measurements": "This method missed its check: for six elements, differences between mean shifts were 0.32 V off, where 0.25 was allowed and predicting no change gives 0.44. That supports a large change's direction, and not its size. The other quantities are unchecked. No measured shift was compared for Sm.", "limits": "There is no silicon channel, gate metal or fixed charge, and the layer was put at the interface by hand. The potentials have no explicit long-range electrostatics. PET-MAD's energies favour large dipoles more than r²SCAN's do, so it probably exaggerates differences between layers. The slab's free faces can set its gap. The melt's height is fixed by an assumed volume for each oxide, which the added thickness mostly repeats.", "note": "This is one small glass. Its step scatters from glass to glass by 0.6 to 1.2 V, depending on the layer, so only the mean of many is a prediction. A state's shares are as our DFT code divides it among the atoms, and another division would give other shares.", "caution": "Some of these results are doubtful; see the notes after them.", "zero_of_the_shifts": "The blank only adds HfO₂ to HfO₂, which should shift nothing, yet its vacuum step lies 0.26 ± 0.05 V from that of the stack with no layer, for an unknown cause. So the zero of these shifts is unsure by about that much, and those from the blank were mostly more negative than the measured ones.", "threshold_shift_of_all_cells_V": {"mean": -0.612, "standard_error": 0.08, "cells": 127, "mean_from_the_stack_with_no_layer": -0.344}, "r2SCAN": {"vacuum_step_hafnia_less_silica_eV": -2.09, "slab_gap_eV": 3.803, "highest_filled_state_shares": {"O": 0.96, "Si": 0.03, "Hf": 0.0, "Sm": 0.02}, "lowest_empty_state_shares": {"O": 0.39, "Si": 0.0, "Hf": 0.61, "Sm": 0.0}, "threshold_shift_V": 0.86, "largest_force_left_eV_per_angstrom": 0.306, "dopants": {"Sm": {"effective_coordination_number": 5.26, "oxygen_bond_angstrom": 2.317, "share_of_its_oxygens_on_Si": 0.35, "share_of_its_oxygens_on_Hf": 0.55}}, "Si_O_Si_bridges": 43, "oxygens_on_one_Si": 10, "O_O_bonds": 0}, "structure_from_the_learned_potentials": {"cell_angstrom": [10.5, 10.5, 29.0], "elements": "O Si O O Si Si O O O O O Si O Si O Si O O Si O O O O Si Si O Si O Si O Si O O O Si Si O O Si O O O Si O Si O Si Si Si O O O Si Si O O O Si O O O O O O O Si O O O O O O O O O Hf Hf O O O O O O O O Hf O O O O O O O Hf O O O O O O Hf Hf O O O O Hf O Hf Hf O O O Hf Hf O O O O Hf O O O Hf O Hf O O O Hf Hf Hf O Hf O Hf O Hf Hf Hf Hf O O Hf O Sm Sm O O O Sm Sm O O Sm Sm O O Sm Sm O O O O", "tags": "10000011001001100010110110111100101010111001000100110000111000100000101021221112222212211222121221111221111112211112122111212222222222111122111111111111111111111111", "positions_angstrom": [[8.42, 9.419, 9.442], [5.124, 1.172, 6.047], [5.323, 3.706, 8.385], [8.865, 1.651, 5.75], [7.66, 2.62, 6.269], [10.136, 1.412, 6.72], [8.469, 1.117, 12.669], [4.384, 0.239, 10.138], [8.237, 4.099, 6.016], [4.528, 6.225, 8.391], [10.349, 8.295, 12.424], [8.641, 9.618, 7.877], [7.549, 8.554, 5.025], [2.048, 0.536, 11.798], [2.807, 10.408, 13.051], [0.167, 6.698, 8.411], [8.772, 8.165, 7.175], [3.753, 8.69, 8.852], [3.123, 10.129, 9.284], [9.89, 0.076, 7.598], [0.968, 3.487, 9.906], [5.475, 1.206, 12.568], [0.75, 8.021, 7.615], [9.786, 7.238, 11.398], [6.476, 8.406, 15.04], [2.434, 0.303, 7.911], [7.283, 8.674, 10.305], [8.149, 7.75, 11.334], [2.287, 3.569, 10.87], [3.349, 4.258, 9.808], [5.025, 7.752, 8.435], [9.002, 6.321, 5.206], [6.323, 1.79, 10.088], [10.246, 2.674, 7.748], [9.74, 1.674, 11.844], [6.013, 2.256, 8.582], [0.468, 0.732, 12.305], [3.163, 4.462, 6.988], [10.059, 2.963, 9.375], [2.102, 4.32, 12.274], [6.644, 9.826, 11.245], [3.552, 1.296, 5.667], [1.809, 5.321, 6.685], [7.178, 9.727, 14.362], [9.44, 5.14, 6.235], [1.423, 5.681, 8.238], [2.34, 0.419, 6.301], [8.994, 4.39, 11.605], [8.935, 7.883, 5.566], [7.305, 10.165, 7.152], [1.976, 10.093, 10.43], [9.943, 3.221, 12.284], [4.047, 4.688, 8.38], [1.264, 8.144, 6.066], [5.156, 1.198, 7.685], [0.493, 4.634, 5.965], [6.224, 7.828, 9.501], [5.623, 0.695, 11.087], [9.631, 1.611, 10.211], [9.471, 5.82, 7.712], [0.996, 1.225, 5.895], [10.416, 8.448, 5.162], [9.812, 5.745, 11.972], [2.024, 6.709, 5.819], [6.22, 2.295, 5.557], [6.49, 9.203, 6.104], [7.465, 2.416, 7.873], [5.609, 8.139, 6.96], [10.322, 7.187, 9.883], [2.268, 9.375, 5.778], [2.587, 1.992, 11.258], [5.518, 10.246, 5.369], [4.402, 5.049, 23.925], [5.396, 8.463, 20.35], [6.886, 10.298, 22.157], [8.361, 3.299, 23.544], [9.559, 7.006, 19.832], [5.18, 6.651, 18.067], [2.381, 2.261, 15.157], [1.636, 3.295, 22.158], [4.404, 8.547, 23.921], [6.884, 3.3, 22.162], [9.609, 3.307, 21.957], [4.404, 1.548, 23.922], [2.869, 5.041, 20.029], [5.772, 5.049, 22.452], [4.362, 10.3, 21.965], [4.846, 8.618, 15.084], [0.462, 4.72, 16.54], [1.637, 6.795, 22.16], [1.962, 1.543, 23.972], [9.656, 1.55, 23.91], [2.312, 8.67, 16.272], [0.523, 5.046, 22.443], [7.799, 6.37, 19.193], [7.216, 8.55, 23.973], [1.961, 5.043, 23.973], [8.35, 1.278, 19.591], [2.651, 6.607, 18.041], [5.471, 1.662, 20.249], [1.634, 1.555, 18.604], [0.526, 8.544, 22.441], [4.358, 6.801, 21.966], [5.484, 5.022, 20.24], [5.934, 3.723, 14.648], [5.078, 1.256, 15.758], [4.241, 10.356, 19.768], [3.009, 8.574, 19.65], [9.05, 3.748, 16.616], [0.527, 1.545, 22.44], [7.217, 1.548, 23.972], [5.268, 3.437, 18.066], [8.024, 2.055, 16.332], [9.665, 10.277, 19.876], [4.077, 3.342, 19.83], [1.962, 8.546, 23.972], [2.62, 3.317, 18.12], [6.886, 6.798, 22.162], [1.639, 10.296, 22.155], [1.319, 5.069, 18.3], [2.96, 1.606, 20.1], [7.467, 5.075, 16.521], [9.655, 5.051, 23.918], [9.401, 3.034, 19.866], [9.657, 8.547, 23.913], [8.362, 6.797, 23.545], [4.357, 3.304, 21.967], [9.609, 6.799, 21.956], [7.215, 5.048, 23.975], [3.107, 3.294, 23.551], [8.363, 10.297, 23.542], [5.774, 1.548, 22.45], [9.612, 10.299, 21.956], [3.109, 10.294, 23.548], [0.371, 8.58, 20.37], [7.314, 5.057, 14.287], [0.355, 1.553, 20.334], [6.548, 5.105, 18.35], [3.108, 6.794, 23.551], [5.775, 8.549, 22.45], [1.652, 8.648, 18.138], [9.107, 4.186, 14.682], [7.975, 3.663, 18.64], [3.988, 6.754, 19.808], [7.106, 8.24, 16.488], [6.682, 1.641, 18.085], [3.72, 7.006, 16.111], [8.465, 8.779, 19.583], [7.578, 4.508, 12.345], [6.824, 7.024, 14.196], [6.703, 1.584, 14.323], [1.402, 4.055, 14.314], [3.111, 5.12, 15.303], [2.904, 0.099, 18.058], [8.625, 9.498, 12.848], [6.679, 8.365, 18.506], [0.364, 10.319, 18.257], [10.472, 2.898, 18.192], [4.119, 3.25, 15.997], [3.357, 0.008, 15.096], [0.226, 7.035, 18.246], [5.646, 10.273, 18.375], [10.47, 4.999, 20.025], [8.976, 4.074, 9.985]]}, "structure_after_r2SCAN": {"cell_angstrom": [10.5, 10.5, 29.0], "elements": "O Si O O Si Si O O O O O Si O Si O Si O O Si O O O O Si Si O Si O Si O Si O O O Si Si O O Si O O O Si O Si O Si Si Si O O O Si Si O O O Si O O O O O O O Si O O O O O O O O O Hf Hf O O O O O O O O Hf O O O O O O O Hf O O O O O O Hf Hf O O O O Hf O Hf Hf O O O Hf Hf O O O O Hf O O O Hf O Hf O O O Hf Hf Hf O Hf O Hf O Hf Hf Hf Hf O O Hf O Sm Sm O O O Sm Sm O O Sm Sm O O Sm Sm O O O O", "tags": "10000011001001100010110110111100101010111001000100110000111000100000101021221112222212211222121221111221111112211112122111212222222222111122111111111111111111111111", "positions_angstrom": [[8.374, 9.478, 9.447], [5.124, 1.172, 6.047], [5.323, 3.706, 8.385], [8.865, 1.651, 5.75], [7.66, 2.62, 6.269], [10.136, 1.412, 6.72], [8.311, 1.04, 12.418], [4.22, 0.365, 10.057], [8.237, 4.099, 6.016], [4.528, 6.225, 8.391], [10.457, 8.065, 12.508], [8.641, 9.618, 7.877], [7.549, 8.554, 5.025], [1.89, 0.511, 11.714], [2.654, 10.423, 12.965], [0.167, 6.698, 8.411], [8.772, 8.165, 7.175], [3.753, 8.69, 8.852], [3.048, 10.099, 9.257], [9.89, 0.076, 7.598], [0.831, 3.649, 9.869], [5.144, 1.324, 12.412], [0.75, 8.021, 7.615], [9.744, 7.217, 11.388], [6.423, 8.773, 14.822], [2.434, 0.303, 7.911], [7.235, 8.762, 10.338], [8.188, 7.928, 11.399], [2.178, 3.598, 10.776], [3.307, 4.197, 9.754], [5.025, 7.752, 8.435], [9.002, 6.321, 5.206], [6.303, 1.772, 10.077], [10.246, 2.674, 7.748], [9.614, 1.616, 11.699], [6.013, 2.256, 8.582], [0.283, 0.627, 12.26], [3.163, 4.462, 6.988], [9.995, 2.994, 9.315], [2.026, 4.434, 12.122], [6.409, 9.841, 11.18], [3.552, 1.296, 5.667], [1.809, 5.321, 6.685], [6.888, 10.141, 14.088], [9.44, 5.14, 6.235], [1.423, 5.681, 8.238], [2.34, 0.419, 6.301], [8.774, 4.344, 11.473], [8.935, 7.883, 5.566], [7.305, 10.165, 7.152], [1.868, 10.038, 10.38], [9.726, 3.174, 12.208], [4.047, 4.688, 8.38], [1.264, 8.144, 6.066], [5.156, 1.198, 7.685], [0.493, 4.634, 5.965], [6.25, 7.824, 9.498], [5.475, 0.704, 11.005], [9.67, 1.595, 10.092], [9.471, 5.82, 7.712], [0.996, 1.225, 5.895], [10.416, 8.448, 5.162], [9.606, 5.682, 11.869], [2.024, 6.709, 5.819], [6.22, 2.295, 5.557], [6.49, 9.203, 6.104], [7.465, 2.416, 7.873], [5.609, 8.139, 6.96], [10.28, 7.187, 9.877], [2.268, 9.375, 5.778], [2.302, 2.005, 11.196], [5.518, 10.246, 5.369], [3.97, 5.441, 23.478], [4.986, 8.84, 19.89], [6.455, 10.69, 21.711], [7.93, 3.69, 23.098], [9.103, 7.41, 19.404], [4.759, 6.98, 17.605], [1.986, 2.474, 15.008], [1.205, 3.687, 21.712], [3.972, 8.939, 23.475], [6.452, 3.691, 21.715], [9.177, 3.699, 21.51], [3.973, 1.94, 23.475], [2.466, 5.453, 19.644], [5.34, 5.441, 22.005], [3.93, 10.692, 21.518], [4.859, 8.892, 15.308], [0.071, 5.143, 16.218], [1.205, 7.187, 21.714], [1.53, 1.935, 23.525], [9.225, 1.942, 23.464], [1.823, 9.04, 15.886], [0.091, 5.437, 21.997], [7.368, 6.749, 18.779], [6.784, 8.941, 23.526], [1.529, 5.435, 23.527], [7.939, 1.674, 19.18], [2.236, 7.014, 17.665], [5.036, 2.042, 19.82], [1.223, 1.947, 18.118], [0.094, 8.936, 21.995], [3.926, 7.192, 21.52], [5.07, 5.421, 19.824], [5.569, 4.211, 14.236], [4.961, 1.736, 15.515], [3.82, 10.738, 19.331], [2.58, 8.983, 19.231], [8.694, 4.199, 16.3], [0.095, 1.936, 21.994], [6.785, 1.939, 23.525], [4.839, 3.847, 17.683], [7.854, 2.452, 15.94], [9.229, 10.664, 19.427], [3.64, 3.72, 19.413], [1.53, 8.938, 23.526], [2.199, 3.744, 17.756], [6.454, 7.19, 21.716], [1.207, 10.688, 21.709], [0.93, 5.477, 17.97], [2.527, 1.968, 19.635], [7.044, 5.477, 16.113], [9.223, 5.442, 23.471], [8.99, 3.393, 19.45], [9.225, 8.938, 23.466], [7.931, 7.188, 23.099], [3.925, 3.695, 21.52], [9.177, 7.191, 21.51], [6.783, 5.44, 23.528], [2.675, 3.686, 23.104], [7.931, 10.688, 23.096], [5.342, 1.939, 22.004], [9.18, 10.691, 21.51], [2.677, 10.686, 23.102], [-0.052, 8.982, 19.916], [7.002, 5.452, 13.93], [-0.052, 1.928, 19.888], [6.125, 5.47, 17.965], [2.677, 7.186, 23.104], [5.343, 8.94, 22.003], [1.184, 9.016, 17.758], [8.784, 4.599, 14.356], [7.582, 4.075, 18.233], [3.598, 7.167, 19.384], [7.476, 8.623, 16.043], [6.269, 2.023, 17.561], [3.228, 7.354, 15.644], [8.006, 9.171, 19.161], [7.319, 4.466, 12.123], [6.697, 7.466, 13.838], [6.58, 2.015, 13.887], [0.852, 4.318, 13.957], [2.592, 5.449, 14.851], [2.51, 0.492, 17.573], [8.865, 9.515, 13.177], [6.269, 8.738, 17.865], [-0.063, 10.711, 17.811], [10.07, 3.294, 17.788], [3.756, 3.695, 15.584], [3.153, 0.402, 15.047], [-0.204, 7.42, 17.837], [5.167, 10.643, 17.906], [10.055, 5.396, 19.624], [8.813, 4.009, 9.878]]}, "notes_on_the_results": {"known_limit": "Where our DFT code holds a lanthanide's 4f shell in the core, it uses pslibrary's PAW files with an added f projector. That projector was set by agreement with VASP, so a repeat in VASP isn't wholly independent. "}, "run_times": ["melt and quench of 2 cells with the learned potential PET-MAD, 64 runs (164 atoms): 2,172 to 5,386 s each on 4 vCPUs (AMD EPYC, Intel Xeon).", "r²SCAN relaxation in our DFT code, 128 runs (164 atoms): 154 to 1,190 s each on 16 vCPUs (AMD EPYC, Intel Xeon).", "HSE06 single point in our DFT code, 4 runs (164 atoms): 457 to 624 s each on 16 vCPUs (AMD EPYC)."]}